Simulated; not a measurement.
{"formula": "ZnInGaSeS3", "space_group": "P1", "property": "refractive index and optical absorption", "method": {"name": "r²SCAN by independent particles, moved to HSE06's gap, without excitons, local fields, phonons or spin–orbit coupling", "program": "dft", "known_error": "In our tests on 54 crystals with direct gaps over 1.2 eV, it missed the refractive index measured below the gap by 3% on average, while Abbe numbers were about a quarter too high, and absorption near the edge was often only half the measured."}, "notes": ["The onsets share the error of HSE06's gap. In our tests on 150 semiconductors to which it gave 1 to 4 eV, HSE06 missed the measured gap by 0.3 eV on average, and was up to about 1 eV too narrow in ionic ones.", "The remaining notes are on the crystal's structure and ground state.", "The gap in r²SCAN is typically 20 to 30% too narrow, by our tests."], "structure": {"cell": {"a": 5.581, "b": 5.582, "c": 6.551, "alpha": 114.32, "beta": 114.32, "gamma": 90.82}, "sites": [["Zn", "1a", 0, 0, 0], ["In", "1a", 0.4949, 0.5093, 0.0043], ["Ga", "1a", 0.2546, 0.7648, 0.5099], ["Se", "1a", 0.8902, 0.3761, 0.2872], ["S", "1a", 0.1104, 0.1101, 0.7368], ["S", "1a", 0.367, 0.8976, 0.2684], ["S", "1a", 0.6203, 0.6408, 0.7368]], "relaxed_in": "r²SCAN", "starting_structure": "a calculated one from the Open Quantum Materials Database"}, "values": {"refractive_index_at_long_wavelengths": 2.38, "electronic_permittivity": 5.67, "refractive_index_at_589_nm": 2.52, "refractive_index_at_589_nm_by_polarisation": {"at 33° from a": 2.51, "at 44° from c": 2.51, "at 37° from b": 2.54}, "birefringence_at_long_wavelengths": 0.022, "birefringence_at_589_nm": 0.027, "abbe_number": 12, "onset_of_direct_absorption_at_1_per_μm_eV": 2.83, "onset_above_band_gap_eV": 0.07, "onset_of_direct_absorption_at_10_per_μm_eV": 3.72, "direct_absorption_at_589_nm_per_μm": 0, "efficiency_of_an_ideal_solar_cell_0.5_μm_thick_by_direct_absorption_percent": 6.7}, "ground_state": {"method": "r²SCAN", "program": "dft", "energy_above_hull_meV_per_atom": 12, "magnetic_order": "none"}, "notes_on_the_results": {"notes": ["Every transition is moved up by 0.55 eV, which makes the least direct gap 2.75 eV, as in HSE06. That is also its band gap.", "The transition across r²SCAN's least direct gap, at Γ, is allowed: its Kane energy 2|p|²/m is 2.71 eV, as a mean over polarisations. Another strong transition lies only 0.10 eV higher, and isn't counted.", "Some polarisation reaches 1 per μm at 2.77 eV, and at 2.90 eV all of them do, a spread of 0.13 eV. The first polarisation lies at 24° from c and the last at 56° from a, 86° apart.", "Up to 10 eV, the mean ε₂, smoothed, has a peak of 9.6 at 6.3 eV.", "Sunlight (AM1.5G) offers 3.5 mA/cm² above the band gap of 2.75 eV, of which a film 500 nm thick on a mirror, with no reflection at its front, absorbs 3.0. With only the radiative loss of a perfect absorber with that gap, a film's efficiency would be 6.7%."]}, "run_times": {"this_property": ["HSE06 single point with band energies (7 atoms, 4×4×4 k-mesh, bands at 1 k-point): 20 s on 16 vCPUs (AMD EPYC).", "r²SCAN single point with independent-particle optics, 2 runs (7 atoms, 120 k-points): 24 s (1 k-point for the optics, 13 empty bands) and 3.7 min (32 empty bands) on 4 vCPUs (AMD EPYC).", "Together these used 22 vCPU-minutes."]}}